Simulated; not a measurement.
{"material": "amorphous Al₀.₉Hf₀.₁O₁.₅₅ on monolayer MoS₂", "family": "amorphous insulators on monolayer channels", "design": {"channel": "MoS2", "host": "Al", "guest": "Hf", "share": 0.1, "nitrogen": 0}, "what": "band alignment of amorphous Al₀.₉Hf₀.₁O₁.₅₅ and monolayer MoS₂, as the mean of 12 stacks", "method": "A stack is periodic, with one perfect trigonal prismatic sheet of 12 formula units between the two faces of a film of the insulator. The film was melted and quenched alone by the learned potential PET-MAD, with every mass set to 25 u, and four hydrogens on each face, which extra anions balance (two H₂O in an oxide). Restraints kept it within 21 Å, the anions apart, and each hydrogen on an anion near its face. That potential, with D3's dispersion, laid the sheet on the film and set the stack's height. Then r²SCAN+rVV10 relaxed its atoms for up to about eight steps at Γ, and r²SCAN at one other k-point lined up the sheet and the film's middle by the potentials at their atoms. The insulator's edges are medians over 6 cells of the glass alone, which PET-MAD quenched and r²SCAN relaxed. They are from PBE0 with 1/ε∞ of exact exchange, in one snapshot of PET-MAD's zero-point and 300 K vibrations. The sheet is cut from the 2H crystal, as r²SCAN+rVV10 relaxes that. Its edges are the free sheet's in HSE06, each moved as spin–orbit coupling moves r²SCAN's. The code is our DFT code, but for the crystal, the spin–orbit shifts and the glass's ε∞, which are VASP's. VASP is version 6.6.1, in our patched build r9 for the channel, and our patched build r10 for the permittivity. Stacks and cells of the glass are tested by their structures, with limits of our own, and those that fail are left out of the means. A stack fails if its film flew apart in the melt, if its film is polarised, if it holds a molecule of N₂, or if it partly crystallised. A cell of the glass fails for either of the last two reasons, and also counts as partly crystallised if neighbouring cations' bond-order vectors q₆ overlap by over 0.5 on average. One with a bond between two anions is also run in r²SCAN on 2×2×2 k-points, and fails unless it has a gap of at least 0.5 eV there. Any that fail several tests are counted under only one. The method's own check against measurements was made without these tests. A film counts as polarised if its ions' formal charges, such as −2 for O, add up to a dipole of over 15 e Å, or if its potential varies by over 1 eV with depth. That potential is r²SCAN's at the atoms, less the bulk glass's, averaged over each of six layers 3 Å deep, and without the part that the two surfaces share in the median of this design's films. PET-MAD gives forces in two ways, as the gradient of its energy and by a quicker direct prediction, which needn't agree with it. The glass alone was quenched with the gradient. The stacks, and the glasses in the method's own check against measurements, were quenched with the direct forces. The optical permittivity is from r²SCAN in VASP.", "check_against_measurements": {"summary": "This method failed its check, against 20 barriers for holes by photoemission on MoS₂ and WS₂ of one or more layers. A change of insulator was 1.31 eV off (root mean square), where 0.5 was allowed and predicting no change gives 1.28. The values were 1.0 eV off, and the worst, one each of TiO₂ and ZnO, 2.5 eV. Three changes of channel on silica were 0.95 eV off, against 0.57. Six conduction edges by internal photoemission were from 0.4 eV too low to 1.4 eV too high. These figures are from before hydrogen was tethered to the anions in the melt. The channel's gap, which the barrier for electrons subtracts, is unchecked, as are the density, the permittivity and the bonds.", "properties": {}}, "caveats": ["A stack has a gap if r²SCAN gives it over 0.3 eV at its one k-point. The others are averaged in, and the mean is unsound if they are the majority.", "By our own rule, a cell is partly crystallised if its cations' strongest Bragg peak is over half a perfect crystal's. Glassy ones have 0.15 to 0.4 of it, and some lie between.", "The hybrid's gaps of these glasses can miss those of real films by about 2 eV either way. Silica's is 9.9 eV against a measured 8.9 (Afanas'ev and Stesmans, 2000).", "The quick quench leaves defects in some films, such as molecules of water, or silicon with under four anions."], "caution": "Some of these results are doubtful; see the notes after them.", "against_photoemission": "This very pair wasn't compared. In the check's Al₂O₃ on monolayer MoS₂, the insulator's conduction edge over the channel's valence edge is 0.31 eV above one group's measured value, and the barrier for holes is 0.61 eV below one group's measured value. In the check's Al₂O₃ on multilayer MoS₂, the barrier for holes is within 0.1 eV of the median of 2 series of measurements (whose values span 0.0 eV). This design may miss by another amount.", "percent_of_stacks_with_a_gap": 100.0, "channel_gap_ev": 2.088, "values": {"electron_barrier_ev": 2.266, "hole_barrier_ev": 2.642, "insulator_gap_ev": 6.997, "density_g_cm3": 3.883, "optical_permittivity": 2.891}, "standard_errors_of_sampling": {"electron_barrier_ev": 0.083, "hole_barrier_ev": 0.101, "insulator_gap_ev": 0.044, "density_g_cm3": 0.053, "optical_permittivity": 0.033}, "standard_deviation_between_stacks_ev": 0.258, "with_the_glass_edges_from": {"r2scan": {"electron_barrier_ev": 1.533, "hole_barrier_ev": 0.939}, "hse06": {"electron_barrier_ev": 1.754, "hole_barrier_ev": 1.783}, "dielectric_dependent_pbe0_at_rest": {"electron_barrier_ev": 2.39, "hole_barrier_ev": 2.827}}, "tests_of_the_structures": {"stacks": {"calculated": 16, "passed": 12, "polarised": 4}, "cells_of_the_glass": {"calculated": 6, "passed": 6}}, "estimate_for_four_sheets": {"how": "No such stack was calculated. Four free sheets' edges are placed by the potentials at their outermost sheet's atoms, in the monolayer's line-up. They are from a 6×6 k-mesh, which can widen the gap by about 0.1 eV.", "electron_barrier_ev": 2.274, "hole_barrier_ev": 3.182, "channel_gap_ev": 1.541}, "definitions": "The barrier for holes is the channel's valence edge less the insulator's, and that for electrons is the insulator's conduction edge less the channel's. By our own rule, the glass's valence edge passes over one filled level for every 20 anions, which in oxides usually puts it 0.2 to 0.7 eV under the highest, and with nitrogen can put it further. Its conduction edge passes over up to as many empty levels that are spread over fewer than ten atoms.", "notes_on_the_results": {"caveats": ["The barriers rest on the dipoles of the film's faces, which the potential and the assumed amount of hydrogen set, and the standard errors leave that out. The potential feels no long-range field, and nothing keeps a film unpolarised. So a stack's barriers are for the film's middle, between faces whose own can differ by up to 1 eV in the stacks that count. An insulator that is grown on a sheet may meet it quite differently, and its screening of the sheet's gap isn't included."]}, "run_times": ["r²SCAN and HSE06 on the channel in our DFT code, 2 runs (3 to 12 atoms): 8 to 30 s each on 16 vCPUs (AMD EPYC, Intel Xeon).", "melt and quench of the film with PET-MAD, 16 runs (142 atoms): 1,057 to 2,315 s each on 4 vCPUs (AMD EPYC, Intel Xeon).", "relaxation of the sheet on the film with PET-MAD and D3, 16 runs (178 atoms): 327 to 498 s each on 4 vCPUs (Intel Xeon).", "r²SCAN+rVV10 relaxation of the stack in our DFT code, 16 runs (178 atoms): 44 to 148 s each on 16 vCPUs (AMD EPYC, Intel Xeon).", "melt, quench and vibrations of the glass with PET-MAD, on its energy's gradient, 6 runs (120 atoms): 5,559 to 5,728 s each on 4 vCPUs (AMD EPYC).", "r²SCAN relaxation of the glass in our DFT code, 6 runs (120 atoms): 136 to 316 s each on 16 vCPUs (AMD EPYC, Intel Xeon).", "levels of the glass in our DFT code, once with HSE06 and twice with dielectric-dependent PBE0, 6 runs (120 atoms): 265 to 451 s each on 16 vCPUs (AMD EPYC, Intel Xeon)."]}